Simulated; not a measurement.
{"formula": "Ag2ZrTi2S6", "space_group": "P-31m", "property": "band gap", "method": {"name": "HSE06, without phonons or spin–orbit coupling", "program": "dft", "known_error": "In our tests on 44 magnetic insulators of 3d metals, HSE06 missed the measured gap, mostly an edge of absorption, by 0.7 eV on average, and was usually too wide."}, "notes": ["Whether the gap is direct is judged in the zone of the magnetic cell, which is twice as large as the crystal's primitive cell and folds its bands.", "HSE06 can hold up moments and open a false gap in a compound that is really a metal, as many with one d electron or a mixed valence are.", "The remaining notes are on the crystal's structure and ground state.", "Without a U, r²SCAN can turn an insulating sulfide or selenide with moments into a metal, as r²SCAN did GaV₄S₈ in our tests, though most such metals had no gap in HSE06 either.", "r²SCAN can give a metal moments that are too large, or that the real one lacks, and can choose the wrong order."], "caution": "Some of these results are doubtful; see the notes after them.", "structure": {"cell": {"a": 6.201, "c": 6.463}, "sites": [["Ag", "2c", "1/3", "2/3", 0], ["Zr", "1b", 0, 0, 0.5], ["Ti", "2d", "1/3", "2/3", 0.5], ["S", "6k", 0.3394, 0, 0.2775]], "relaxed_in": "r²SCAN", "starting_structure": "a calculated one from the Alexandria database"}, "values": {"band_gap_eV": 0.83, "gap_type": "indirect", "least_direct_gap_eV": 0.95, "sizes_of_the_largest_moments_within_atomic_spheres_μB": {"Ti": 0.77}}, "ground_state": {"method": "r²SCAN", "program": "dft", "energy_above_hull_meV_per_atom": 62, "band_gap_eV": 0.0, "magnetic_order": "antiferromagnetic"}, "notes_on_the_results": {"notes": ["HSE06's state is the lower of two that were found with the d or f orbitals filled differently, by 40 meV per atom.", "The structure was relaxed as a metal's, since r²SCAN leaves it no gap."]}, "run_times": {"this_property": ["HSE06 single point with band energies (22 atoms, 48 k-points, bands at 9 k-points, spin-polarised): 9.1 min on 32 vCPUs (AMD EPYC).", "PBEsol+U single point (22 atoms, 12 k-points, spin-polarised): 44 s on 4 vCPUs (Intel Xeon).", "PBEsol+U search for the lowest filling of the orbitals (22 atoms, 12 k-points, spin-polarised, light settings): 2.5 min on 4 vCPUs (AMD EPYC).", "PBEsol+U single point, 5 runs (22 atoms, 12 k-points, spin-polarised): 14 s to 2.0 min each on 4 vCPUs, summing to 5.1 min.", "HSE06 single point with band energies, 2 runs (22 atoms, 48 k-points, bands at 9 k-points, spin-polarised): 2.7 min each on 32 vCPUs (AMD EPYC).", "Together these used 8.3 vCPU-hours."]}}